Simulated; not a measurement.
{"step": "MoF6* → MoF5* + F*", "covered_by": "CO*, 8 in the cell, or 7.2 a nm²", "face": "Mo(321)", "about": "Part of a network of reactions for the thermal atomic layer deposition of Mo on itself. The slab was cut from the crystal at rev-vdW-DF2's lattice (a = 3.149 Å), and is 8.2 Å thick, with its lowest 45% of atoms held. It has narrow (110) terraces, between close-packed steps. In rev-vdW-DF2's tests of this slab with Cl, CO and an adatom, a finer k-mesh than the energies' moved an energy of adsorption by up to 0.02 eV (0.9%), a wider cell (where the site was the same) by 0.010 eV (0.5%), and more held layers by 0.007 eV (0.4%), where the percentages are of those energies' mean size.", "method": "Plane-wave PAW DFT in our DFT code. rev-vdW-DF2 made the structures and vibrations, from starts that learned potentials proposed, and r²SCAN+rVV10, optB88-vdW and RPBE are single points on those structures. optB88-vdW is close kin to rev-vdW-DF2, so their agreement shows little. RPBE has no dispersion, so it binds large fragments too weakly, to the slab and to each other. A star marks what is adsorbed. Energies are electronic, with no zero-point energy unless they say so. PET-MAD ran with D3 dispersion. The slab is Mo66, with its lowest 30 atoms held, in a cell of 1.11 nm² by 25 Å, with a dipole correction. Its k-mesh is 2×2 shifted for structures and 3×3 for energies, which are extrapolated from a Gaussian smearing of 0.2 eV. Each energy had a search for lower electronic states. rev-vdW-DF2's also tested for a magnet, and the other methods have spin only where it found one. In a bond or a structure the slab's atoms are marked (s) and the layer's (l), and z is from the slab's highest atom under the layer alone. Atoms count as bonded within 1.22 times the sum of their covalent radii plus 0.1 Å, and hollows of different stacking aren't told apart. Wavenumbers are with the slab held still, so by the reduced mass the stretch of a bond to one of its atoms is too low, by up to about half where that atom is much the lighter. The layer is held still too, so the stretch of a heavy atom's bond to one of its light atoms can be several times too low. The layer's copies are spectators, and whatever the equation names is added to them. Every structure has that same count, which stay whole on the slab but are arranged anew, and its energy is taken against the layer alone, as its own search arranged it, which needn't be the lowest way. What is added can squeeze the spectators into the rest of a small cell, which can cost more than on a wide face at this coverage. Only a metal atom that is added, bare or in a complex, may bond to spectators, and not if one of its ligands is their like. Any other bond to one counts as another species, and so as another step. Whether such a layer would form, or last at a process's temperature, isn't tested here. Each reactant and product is at its lowest found, in a cell of its own with the whole layer. But MoF6* was sought by landing the free molecule, so a lower form may lie behind a barrier. A path may pass through such a form, and the values still count from the given one.", "the_layer_alone_in_rev-vdW-DF2": {"copies_by_their_bonds": {"C to 4 Mo; O to 1 Mo": 4, "C to 3 Mo; O to 2 Mo": 2, "C to 2 Mo; O to 1 Mo": 1, "C to 2 Mo": 1}}, "search": "The learned potential PET-MAD began 18 scans and 40 guesses with the bonds half made, tried tops in 80 further arrangements of the spectators, and refined the lowest. DFT tried 3 of its lowest paths, and a lower one may exist. Moves between sites, of the spectators too, are taken to be faster than the step.", "known_errors": ["Against 15 barriers of small molecules on Ru, Rh, Ir and NiAl, derived from measurements (three are those of functionals that match molecular beams, one of them RPBE), the mean absolute error was 0.41 eV (46% of the mean size) in rev-vdW-DF2, 0.50 (55%) in r²SCAN+rVV10, 0.35 (39%) in optB88-vdW and 0.16 (18%) in RPBE. On average rev-vdW-DF2 put the 7 from the gas 0.56 eV (77%) too low, the 5 splittings on the surface 0.29 eV (31%) too low and the 3 recombinations 0.28 eV (22%) too high. In rev-vdW-DF2, 29 differences between them of over 0.2 eV (0.87 on average) were 58% off, and 86% had the right sign. So rev-vdW-DF2 missed our pass mark (0.2 eV and 25%, with differences under 50% off and 85% right in sign). RPBE met it. Trends between faces are barely tested. No measured case had a halogen, a precursor or a large ligand, or was on Mo or a silicide.", "In all 26 whole reactions that were checked against tabulated enthalpies (of metal halides, carbonyls and RuO₄), all four methods put the way from the gaseous precursor to the film too far uphill, by a mean 1.6 to 1.9 eV a molecule (47% to 57% of the mean size). Their spread doesn't show this error, and how it's shared among the steps is unknown.", "That check is of clean faces. Among spectators only two values were checked, water's binding among O on Ru and CO's barrier to burning among O on Rh (with 0.44 of a layer, against the measured 0.5), and the mean absolute error was 0.18 eV (20% of the mean size) in rev-vdW-DF2, 0.33 (37%) in r²SCAN+rVV10, 0.18 (21%) in optB88-vdW and 0.27 (30%) in RPBE. These are too few for a pass.", "A lower arrangement may exist. A fragment that is no step's reactant has seldom had such a start.", "Of 161 random states and tops on covered faces, a search twice as long from another seed found one lower by over 0.1 eV for 29 (18%), by 1.12 eV at most, and only a higher one for 25. It found one for 1 of the 2 that had none.", "In 14 random cases with no spin in the narrower cells, VASP's r²SCAN+rVV10 gave the saddles' heights over their two ends within 0.008 eV of this program's on average (1.0% of their mean size), and 0.04 eV at worst."], "outcome": "The top is a saddle that was converged on DFT's forces, with a negative curvature along its mode. DFT relaxations from its two sides gave the structures before and after it. Those could stop at 0.05 eV/Å, so either may be a shelf and no true minimum.", "top_above_the_reactants_eV": {"covered": {"r²SCAN+rVV10": 0.42, "RPBE": 0.62}}, "top_above_the_free_molecule_eV": {"covered": {"r²SCAN+rVV10": -2.15, "optB88-vdW": -1.93, "RPBE": -0.02, "signs": "too near zero to tell"}}, "entrance": {"about": "A rough estimate of what it costs to get through the layer. PET-MAD pressed the molecule through the layer onto the slab and lifted it off in several ways, and DFT relaxed only the highest point of the lowest one or two, with the height of its centre held and springs that keep its bonds from stretching far, which can raise it. A point whose layer then moved by over 0.8 Å is passed over, so the easiest way in may be lower. It lay 2.9 Å from the slab. That is no saddle, it includes any rearranging of the layer, and the factor has no entropy. In rev-vdW-DF2 it takes 0.5 eV/Å to hold it there, so it's on a steep slope, and the top lies elsewhere. The layer moved by up to 0.3 Å in that relaxation, so a point further in may lie higher.", "above_the_free_molecule_eV": {"r²SCAN+rVV10": 0.14, "optB88-vdW": 0.09, "RPBE": 0.58, "signs": "agree"}, "°C": [200, 300, 400], "log10_Boltzmann_factor": {"rev-vdW-DF2": [-2.1, -1.7, -1.4], "r²SCAN+rVV10": [-1.4, -1.2, -1.0], "optB88-vdW": [-0.9, -0.8, -0.7], "RPBE": [-6.2, -5.1, -4.3], "range": [5.3, 4.3, 3.6], "range_without_RPBE": [1.2, 0.9, 0.7]}}, "rates": {"about": "By transition-state theory, at kT/h over the highest in free energy of the top and the two sides, with no tunnelling, diffusion or count of equivalent paths. Where two fragments meet, a constant is per site, and is to be multiplied by both coverages. The adsorbate's atoms vibrate harmonically on a rigid slab, with imaginary modes and those under 50 cm⁻¹ raised to that, which understates the entropy of what is loosely bound. They leave out the layer's own vibrations and the entropy of its arrangements. The products apart have no energy here, so no rise to them is counted.", "°C": [200, 300, 400], "forward": {"rev-vdW-DF2_zero_point_change_to_the_top_eV": 0.02, "rev-vdW-DF2_prefactor_over_the_top_at_300_°C_per_s": "8.6e+10", "log10_rate_constant_per_s": {"rev-vdW-DF2": [9.1, 9.4, 9.6], "r²SCAN+rVV10": [6.2, 7.0, 7.6], "optB88-vdW": [9.2, 9.4, 9.6], "RPBE": [4.1, 5.2, 6.1], "range": [5.1, 4.2, 3.5], "range_without_RPBE": [3.0, 2.4, 2.0]}}, "from_the_gas": {"about": "Of an ideal gas that is trapped at every collision, and then either leaves or takes this step, on 15 sites a nm². It assumes a free way to where the path begins, which may be a ready hole in the layer, so the real chance may be orders of magnitude lower, as by the entrance's factor.", "collisions_per_site_and_s_at_10_Pa": [5600.0, 5100.0, 4700.0], "log10_chance_per_collision_if_the_way_in_is_free": {"rev-vdW-DF2": [0.0, 0.0, 0.0], "r²SCAN+rVV10": [0.0, 0.0, 0.0], "optB88-vdW": [0.0, 0.0, 0.0], "RPBE": [-5.0, -4.9, -4.7], "range": [5.0, 4.9, 4.7], "range_without_RPBE": [0.0, 0.0, 0.0]}}}, "in_rev-vdW-DF2": {"apart": {"MoF6*": "Mo to 1 Mo; F to 1 Mo (×2); F to 2 Mo"}, "along_the_path": {"before": {"eV_against_the_top_on_the_structures_mesh": -0.04, "parting_Mo1–F2_Å": 2.27, "bonded": "Mo to 3 Mo; F to 2 Mo (×3); F to 1 Mo"}, "top": {"eV_against_the_top_on_the_structures_mesh": 0.0, "parting_Mo1–F2_Å": 2.57, "bonded": "Mo to 3 Mo; F to 2 Mo (×3); F to 1 Mo"}, "after": {"eV_against_the_top_on_the_structures_mesh": -0.31, "parting_Mo1–F2_Å": 3.22, "bonded": "Mo to 3 Mo; F to 2 Mo (×3); F to 1 Mo"}}, "at_the_top": {"bonds_to_the_slab_Å": {"Mo1–Mo(s)": [2.67, 2.72, 2.95], "F2–Mo(s)": [2.21, 2.21], "F4–Mo(s)": [2.14, 2.18], "F5–Mo(s)": [2.24], "F7–Mo(s)": [2.12, 2.26]}, "own_bonds_Å": {"Mo1–F3": 1.86, "Mo1–F4": 2.19, "Mo1–F5": 1.99, "Mo1–F6": 1.87, "Mo1–F7": 2.24}, "bader_charge_e": -1.96, "bader_charges_e": {"Mo1": 1.82, "F2": -0.7, "F3": -0.55, "F4": -0.64, "F5": -0.63, "F6": -0.57, "F7": -0.69}, "work_function_eV": {"the_layer_alone": 5.71, "with_it": 6.32}, "wavenumbers_cm-1": "82i 78 95 116 126 157 179 202 213 246 260 272 321 327 348 370 401 425 501 633 653", "to_the_nearest_spectators_Å": ["F4–C(l) 2.67", "F6–O(l) 2.73", "F6–O(l) 2.77"]}}, "notes": ["On the clean face's lowest proposed path DFT found no saddle, as it only falls towards the products, so there is no top to compare."], "doubts": ["Some of these results are doubtful; see the notes after them."], "notes_on_the_results": {"doubts": ["In rev-vdW-DF2 1 of 6 starts of MoF6* didn't stay as they were. The lowest of those became MoF5* + F*, 0.03 eV above the given state, which may be short-lived."]}, "run_times": ["a search for a fragment's layers with the learned potential PET-MAD (110 atoms): 4,876 s on 16 vCPUs (AMD EPYC).", "anneals by molecular dynamics, and relaxations with a learned potential, and not DFT (82 atoms): 76 s on one shared H100.", "relaxations with a learned potential, and not DFT (82 atoms): 2 s on one shared H100.", "rev-vdW-DF2 relaxation of a slab in our DFT code, 5 runs (82 atoms): 141 to 489 s each on 16 vCPUs (AMD EPYC, Intel Xeon).", "rev-vdW-DF2 single point on a slab in our DFT code, with a search for lower electronic states, 3 runs (82 to 89 atoms): 53 to 560 s each on 16 vCPUs (AMD EPYC, Intel Xeon).", "a search for a fragment's poses with the learned potential PET-MAD (73 atoms): 2,243 s on 16 vCPUs (Intel Xeon).", "a search for a step's saddles with the learned potential PET-MAD, 2 runs (73 to 89 atoms): 1,289 to 1,623 s each on 16 vCPUs (AMD EPYC, Intel Xeon).", "a search for a fragment's poses among spectators with the learned potential PET-MAD (89 atoms): 1,057 s on 16 vCPUs (AMD EPYC).", "rev-vdW-DF2 search for a saddle and its ends in our DFT code, with the learned potential PET-MAD choosing the steps, 3 runs (89 atoms): 396 to 8,126 s each on 16 vCPUs (Intel Xeon).", "r²SCAN+rVV10 single point on a slab in our DFT code, with a search for lower electronic states, 2 runs (82 to 89 atoms): 192 to 865 s each on 16 vCPUs (AMD EPYC, Intel Xeon).", "optB88-vdW single point on a slab in our DFT code, with a search for lower electronic states, 2 runs (82 to 89 atoms): 89 to 150 s each on 16 vCPUs (AMD EPYC, Intel Xeon).", "RPBE single point on a slab in our DFT code, with a search for lower electronic states, 2 runs (82 to 89 atoms): 74 to 129 s each on 16 vCPUs (AMD EPYC, Intel Xeon).", "rev-vdW-DF2 force constants of an adsorbate by finite differences in our DFT code, 2 runs (89 atoms): 654 to 1,061 s each on 16 vCPUs (Intel Xeon)."]}